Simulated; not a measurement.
{"formula": "GaVSe3", "space_group": "Pnma", "property": "refractive index and optical absorption", "method": {"name": "r²SCAN by independent particles, moved to HSE06's gap, without excitons, local fields, phonons or spin–orbit coupling", "program": "dft", "known_error": "Our tests don't cover a spectrum that fails its checks."}, "notes": ["HSE06 can open a false gap in a magnetic chalcogenide, pnictide or intermetallic compound of V, Cr, Fe, Co or Ni that is really a metal, or make a real gap far too wide: in one of our tests three times the measured one.", "Coordinates of k are in the reciprocal axes of the conventional cell.", "The remaining notes are on the crystal's structure and ground state.", "r²SCAN can choose the wrong magnetic order, or give one to a crystal that really has none."], "caution": "Some of these results are doubtful; see the notes after them.", "values": {"refractive_index_at_589_nm": null, "onset_of_direct_absorption_at_1_per_μm_eV": null}, "structure": {"cell": {"a": 10.257, "b": 3.702, "c": 12.777}, "sites": [["Ga", "4c", 0.2307, 0.25, 0.2044], ["V", "4c", 0.4021, 0.25, 0.8866], ["Se", "4c", 0.2699, 0.25, 0.3896], ["Se", "4c", 0.4144, 0.25, 0.6792], ["Se", "4c", 0.4207, 0.25, 0.0922]], "relaxed_in": "r²SCAN", "starting_structure": "a guess, made by putting other elements into another crystal's structure, and relaxing or resizing it with learned potentials"}, "ground_state": {"method": "r²SCAN", "program": "dft", "energy_above_hull_meV_per_atom": 18, "magnetic_order": "antiferromagnetic", "kind_of_order_is_decided_in_this_method": false}, "notes_on_the_results": {"notes": ["The unshifted direct gap is under 0.15 eV. The dipoles grow as one over that gap, and a shift doesn't shrink them, so the absorption near the edge can be far too high. So none of the figures in these notes is given as a value.", "Optical spectrum by independent particles, in the DFT code with r²SCAN, without excitons, local fields, phonons or spin–orbit coupling. Every transition is moved up by 0.94 eV, which makes the least direct gap 1.00 eV, as in HSE06. The band gap in HSE06 is 0.98 eV, and without phonons nothing is absorbed between the two.", "The transition across r²SCAN's least direct gap, at the zone-boundary point k = (0, 0, 0.5), is weak: its Kane energy 2|p|²/m is 0.14 eV, as a mean over polarisations (0.00 along a, 0.42 along b and 0.00 along c). The first one at that point whose mean Kane energy is 1 eV or more lies 1.68 eV higher. But absorption is strong just above that gap, from transitions at other k-points, so this one doesn't describe the edge, which is given no Kane energy.", "Averaged over polarisations, absorption reaches 1 per μm (10⁴ cm⁻¹) at 1.00 eV, which is 0.03 eV above the band gap of 0.98 eV, and 10 per μm at 1.02 eV. At 589 nm (2.10 eV) it is 5.9 per μm.", "Some polarisation reaches 1 per μm at 1.00 eV, and at 1.13 eV all of them do, a spread of 0.13 eV. By axis, it is first reached at 1.10 eV along a, 1.00 eV along b and 1.13 eV along c.", "Up to 8 eV, the mean ε₂, smoothed by 0.1 eV, has peaks of 10 at 1.1 eV and 8.6 at 5.2 eV.", "With the ions held, the mean permittivity is 10.18 in the static limit, for a long-wave index of 3.19 and a birefringence of 1.313. At 589 nm the mean refractive index is 2.47 (2.80 along a, 1.92 along b and 2.62 along c), with a birefringence of 0.873. That photon's energy lies above the direct gap, so the index there is the real part of a complex one, and can change fast with the wavelength. The mean index rises by 0.5206 from 656 to 486 nm, for an Abbe number of 2.8, which doesn't count, since the crystal absorbs at or near those wavelengths.", "Sunlight (AM1.5G) offers 49.4 mA/cm² above the band gap of 0.98 eV, of which a film 500 nm thick on a mirror, with no reflection at its front, absorbs 47.9. With only the radiative loss of a perfect absorber with that gap, the film's efficiency would be 30.4%.", "The shift exceeds the gap that it corrects, so the strength of the absorption near the edge is uncertain. In a magnet one shift for all transitions is crude, and those within an ion's own shell, which colour many such crystals, are missing.", "The remaining notes are on the crystal's structure and ground state.", "The magnetic order is undecided, since the lowest states are too close to rank with confidence.", "Calculated moments can open a gap as narrow as this crystal's in one that is really a metal, as r²SCAN's do in TaSe₂, though a real gap may also be wider."]}, "run_times": {"this_property": ["HSE06 single point with band energies, 2 runs (20 atoms, 24 k-points, bands at 4 k-points, spin-polarised): 2.1 to 2.4 min each on 32 vCPUs (AMD EPYC).", "PBEsol+U single point, 2 runs (20 atoms, 6 k-points, spin-polarised): 12 to 20 s each on 4 vCPUs (AMD EPYC).", "PBEsol+U search for the lowest filling of the orbitals (20 atoms, 6 k-points, spin-polarised, light settings): 1.9 min on 4 vCPUs (AMD EPYC).", "r²SCAN single point with independent-particle optics (20 atoms, 180 k-points, 90-point k-mesh for the optics, 257 bands, k·p interpolation between the k-points, spin-polarised): 2.6 min on 16 vCPUs (AMD EPYC).", "r²SCAN single point with independent-particle optics (20 atoms, 180 k-points, 1 k-point for the optics, 46 empty bands, spin-polarised): 2.5 min on 16 vCPUs (AMD EPYC).", "Together these used 4.0 vCPU-hours."]}}